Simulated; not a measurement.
{"formula": "LiGaAs2O7", "space_group": "C2", "property": "Seebeck coefficient against doping and temperature", "of": {"carriers": "electrons"}, "method": {"name": "Boltzmann equation at a constant relaxation time, on HSE06's bands with spin–orbit coupling, as our own script fitted them to its levels and r²SCAN's", "program": "The DFT code and BoltzTraP2 26.3.1", "known_error": "In our only tests with gaps over 1 eV in r²SCAN, on three oxides and TiCoSb, whose gaps reach 2.2 eV, it fell short of all 14 measured coefficients, typically by a third."}, "notes": ["BoltzTraP2 interpolated the bands from 240 k-points that symmetry leaves distinct, and misses further points near the edges by about 1 meV.", "Each mass is that of one parabolic band with as many electrons and the same conductivity or Seebeck coefficient.", "The values without an axis are for grains of all orientations side by side. In so low a symmetry the axes are the conductivity's principal ones, which are found anew at each doping and temperature.", "While one sign of carrier conducts, the coefficient depends on how the relaxation time changes with energy, and not on its length. The second set of values has scattering in proportion to the density of states, which in doped crystals missed measurements by more, nearly always falling short, and sometimes had the wrong sign.", "The highest power factor is sought among the dopings of 10¹⁷ to 10²¹ per cm³ that give the coefficient the carriers' own sign, and leave the Fermi level within 0.5 eV of the gap.", "Doping only moves the Fermi level in the static crystal's bands, which is crude at 10²¹ per cm³. Phonon drag and polarons are left out, and whether the crystal can be so doped or so heated isn't calculated.", "The remaining notes are on the crystal's structure and ground state.", "The gap in r²SCAN is typically 20 to 30% too narrow, by our tests."], "caution": "Some of these results are doubtful; see the notes after them.", "structure": {"cell": {"a": 6.654, "b": 8.191, "c": 4.703, "beta": 104.17}, "sites": [["Li", "2a", 0, 0, 0], ["Ga", "2a", 0, 0.3752, 0], ["As", "4c", 0.2151, 0.7152, 0.4065], ["O", "2b", 0, 0.8014, 0.5], ["O", "4c", 0.1067, 0.1946, 0.2736], ["O", "4c", 0.1631, 0.5308, 0.2633], ["O", "4c", 0.25, 0.3578, 0.8336]], "relaxed_in": "r²SCAN", "starting_structure": "a calculated one from the Materials Project"}, "values": {"net_doping_per_cm3": [1e+18, 1e+19, 1e+20, 1e+21], "seebeck_coefficient_microvolt_per_K": {"300 K": [-372, -185, -54, null], "600 K": [-462, -268, -102, null], "900 K": [-516, -319, -141, null]}, "seebeck_coefficient_with_scattering_by_density_of_states_microvolt_per_K": {"300 K": [-323, -144, -33, null], "600 K": [-413, -221, -68, null], "900 K": [-465, -270, -99, null]}, "seebeck_coefficient_by_axis_microvolt_per_K": {"best conducting": {"300 K": [-372, -184, -54, null], "600 K": [-462, -268, -102, null], "900 K": [-515, -319, -141, null]}, "second": {"300 K": [-372, -185, -55, null], "600 K": [-462, -268, -103, null], "900 K": [-516, -320, -142, null]}, "third": {"300 K": [-372, -185, -54, null], "600 K": [-462, -268, -102, null], "900 K": [-516, -319, -141, null]}}, "conductivity_over_relaxation_time_1e18_per_ohm_m_s": {"300 K": [0.071, 0.71, 6.7, null], "600 K": [0.069, 0.69, 6.6, null], "900 K": [0.067, 0.67, 6.5, null]}, "conductivity_over_relaxation_time_by_axis_1e18_per_ohm_m_s": {"best conducting": {"300 K": [0.078, 0.77, 7.3, null], "600 K": [0.076, 0.75, 7.2, null], "900 K": [0.073, 0.73, 7.0, null]}, "second": {"300 K": [0.069, 0.68, 6.5, null], "600 K": [0.067, 0.66, 6.4, null], "900 K": [0.065, 0.65, 6.2, null]}, "third": {"300 K": [0.068, 0.67, 6.3, null], "600 K": [0.066, 0.65, 6.2, null], "900 K": [0.064, 0.64, 6.1, null]}}, "fermi_level_above_the_conduction_band_bottom_eV": {"300 K": [-0.04, 0.03, 0.19, null], "600 K": [-0.15, -0.02, 0.18, null], "900 K": [-0.27, -0.08, 0.16, null]}, "conductivity_mass_in_electron_masses": {"300 K": [0.39, 0.4, 0.42, null], "600 K": [0.41, 0.41, 0.43, null], "900 K": [0.42, 0.42, 0.44, null]}, "seebeck_mass_in_electron_masses": {"300 K": [0.39, 0.39, 0.4, null], "600 K": [0.39, 0.39, 0.4, null], "900 K": [0.4, 0.4, 0.4, null]}, "highest_power_factor_over_relaxation_time_1e10_W_per_m_K2_s": {"300 K": 2.6, "600 K": 7.2, "900 K": 13}, "doping_at_that_power_factor_per_cm3": {"300 K": 2e+19, "600 K": 6e+19, "900 K": 1e+20}, "seebeck_coefficient_at_that_power_factor_microvolt_per_K": {"300 K": -131, "600 K": -135, "900 K": -136}, "gap_of_these_bands_eV": 5.03}, "ground_state": {"method": "r²SCAN", "program": "dft", "energy_above_hull_meV_per_atom": 0, "magnetic_order": "none"}, "notes_on_the_results": {"notes": ["The bands are r²SCAN's, corrected by a fit to HSE06's own levels at 53 k-points. Near the edges the fit misses a point that is left out of it by about 4 meV, on average.", "The bands have a gap of 5.03 eV, against a gap of 3.77 eV in r²SCAN with spin–orbit coupling.", "Within 0.3 eV of their bottom, the conduction bands have minima at Γ (one valley).", "A null Seebeck coefficient at one doping is where the Fermi level would lie over 0.5 eV beyond the gap, which wasn't calculated."]}, "run_times": {"this_property": ["r²SCAN+SOC single point with band energies, 5 runs (11 atoms, 80 k-points): from 6 s (bands at 14 k-points) to 23 s (bands at 132 k-points) on 16 vCPUs (AMD EPYC), summing to 69 s.", "Gaussian-process model of a hybrid's correction to the bands, 3 runs: 2 to 4 s each on 4 vCPUs (AMD EPYC), summing to 8 s.", "HSE06+SOC single point with band energies, 2 runs (11 atoms, 36 k-points, light settings): 73 s (bands at 17 k-points) and 74 s (bands at 22 k-points) on 16 vCPUs (AMD EPYC).", "BoltzTraP2, band interpolation and Boltzmann transport (11 atoms, 18 bands, 240 irreducible k-points): 10 s on 4 vCPUs (AMD EPYC).", "BoltzTraP2, band interpolation and search for valleys (11 atoms, 18 bands, 240 irreducible k-points): 5 s on 4 vCPUs (AMD EPYC).", "Together these used 59 vCPU-minutes."]}}